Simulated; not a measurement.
{"series": "Guests making the same hops into vacancies of amorphous W₅₀Si₂₀N₃₀, in which only the guest changes", "guest": "Hf", "host": "amorphous W₅₀Si₂₀N₃₀", "what": "One Hf atom on a site of W, hopping into a vacancy of that site's element beside it. A real glass needn't diffuse by vacancies, which can close up, above all when it's warm.", "method": "Plane-wave PAW DFT in our DFT code, in neutral cells at the host's own lattice, with a Gaussian smearing of 0.1 eV and no vibrational terms. r²SCAN relaxed the atoms to about 0.025 eV/Å, and ran climbing-image elastic bands to 0.06, at the one k-point (¼, ¼, ¼) and without the program's default test that a top has only one unstable direction. Its energies are single points with a search for lower electronic states, on a shifted 2×2×2 mesh, with a smooth cutoff centred on 510 eV, and are extrapolated to no smearing. PBEsol and RPBE have the same structures, scaled to the host's volume in that functional, with no relaxation or search of their own, so a very low barrier can come out negative. They start from r²SCAN's state, or for a foreign guest from V to Ni afresh, with a moment on it.", "search": "The learned potential PET-MAD-S 1.6 tried 24 random vacancies, each with up to three of its nearest like atoms. 24 stayed open at both ends of a hop with a barrier, and each took its easiest such hop. r²SCAN ran 12 of them for the host's own atom, and these are among those that it confirmed. So they aren't a fair sample of all its sites, and probably favour that atom over a guest. A guest starts from that atom's band. The potential also relaxed three bowed paths for it, and r²SCAN ran the lowest that went another way, if that was about as low. Other neighbours' hops, and the vacancy's way back round the guest, weren't tried.", "definitions": "The substitution energy is that of exchanging a host atom for the guest, with both elements as reservoirs. It and the binding count from any lower state to which the host relaxed once its atom was put back (host_settled_by_eV). A vacancy's formation energy is against its own element too. The binding is positive where the guest makes the vacancy cheaper to form. The barrier is the path's top over its start. The activation over the host's own atom is the guest's barrier, less that atom's on the same hop and less the binding. An element's reference is its crystal, relaxed in each functional: hexagonal close-packed Hf; body-centred cubic W. A rate is (kT/h) exp(−barrier/kT), with that prefactor assumed, for a guest that is already at the start. It ignores the hop back, and so is no rate of diffusion. Neighbours lie within 0.45 Å of the sum of the two covalent radii. Charges and volumes are Bader's, and are null where the program warned of unstable basins at or beside the guest, and for Be, whose charges proved erratic. Moments are Hirshfeld's, and in a host that is otherwise no magnet a small one on the cell alone may be an artefact. atoms_near lists those within 3.6 Å of the guest, by their x, y and z from it in Å. band is at the one k-point, and gives each image's distance of the guest from its start in Å, and its energy in eV. Of the other bands, an unfinished one was usually stopped as too high, so its top is no saddle, and one to no well ends under 0.05 eV below its top. band's_warnings are the program's own codes. estimated_change_at_a_relaxed_volume_eV comes from the pressures and the bulk modulus, and isn't included in any value.", "lab_check": "This sort of host hasn't been checked. In metallic glasses, changes between guests in the main method's mean activation over the host's own atom missed those in measured activation energies of diffusion by 105% of their size.", "known_errors": "Sites differ, and one guest's barriers in one host scatter by a median 60% of their mean. A missed path leaves a barrier too high. Twice as many bowed paths from another seed moved 48 barriers by a mean of 0.000 eV (0.0% of their mean size). Going from the one k-point to the mesh moved 1309 barriers of voids and vacancies by a mean of 0.05 eV (5% of their mean size), and a 3×3×3 mesh then moved 16 voids' barriers by a mean of 0.02 eV (1% of their mean size). VASP's r²SCAN, on the same structures, differed from 23 barriers by a mean of 0.005 eV (0.5% of their mean size). The test of a top's order left 13 voids' barriers unchanged, 12 of them in metallic glasses. Three more, in trial cells of nitrides, gave no comparison, as the repeat found a lower start. No larger cell was tried.", "note": "These cells have only 0.4 to 0.9 N beside each Si, against 2.2 to 3.2 in our W–Si–N glasses with more N. So fast a quench may leave too few Si–N bonds, and the effect on these values is untested.", "the_host": {"cells": "3 periodic cells with no surface, chosen from four or five for a low energy and no strong Bragg peak, though so small a cell can be partly ordered or demixed. Learned potentials quenched them from the melt (NEP89, under 1 GPa, at about 8 and 30 K/ps; PET-MAD-S 1.6 at about 200 K/ps), with springs to keep hot anions from pairing. The learned PET-MAD-S 1.6 annealed each briefly and kept whichever of 340 or more local disturbances, swaps of unlike atoms among them, lowered it, and r²SCAN relaxed it to about zero stress. Such a glass can still settle further, and a deposited film can be more porous, less pure or crystalline.", "atoms_in_a_cell": {"N": 33, "Si": 22, "W": 55}, "in_r²SCAN_without_spin": {"density_g_cm3": 13.04, "one_cell's_rough_bulk_modulus_GPa": 250, "states_at_the_Fermi_level_per_eV_and_atom": 0.35, "mean_Bader_charges_e": {"N": -1.6, "Si": 0.22, "W": 0.87}}}, "over_the_hops": {"on_W_sites": {"substitution_energy_eV": {"count": 4, "mean": {"r²SCAN": -1.73, "PBEsol": -1.56, "RPBE": -1.51}, "r²SCAN's_range": [-2.67, -0.7], "r²SCAN's_standard_error": 0.4, "methods'_agreement_beyond_0.05_eV": {"on_each_member's_sign": {"agree": 4, "disagree": 0}, "on_each_pair's_order": {"agree": 6, "disagree": 0}}}, "binding_to_the_vacancy_eV": {"count": 2, "mean": {"r²SCAN": 0.23, "PBEsol": 0.21, "RPBE": 0.21}, "r²SCAN's_range": [-0.09, 0.55], "r²SCAN's_standard_error": 0.32, "methods'_agreement_beyond_0.05_eV": {"on_each_member's_sign": {"agree": 2, "disagree": 0}, "on_each_pair's_order": {"agree": 1, "disagree": 0}}}, "barrier_eV": {"count": 4, "mean": {"r²SCAN": 0.91, "PBEsol": 0.83, "RPBE": 0.79}, "r²SCAN's_range": [0.16, 1.84], "r²SCAN's_standard_error": 0.35, "methods'_agreement_beyond_0.05_eV": {"on_each_member's_sign": {"agree": 3, "disagree": 1}, "on_each_pair's_order": {"agree": 5, "disagree": 1}}}, "activation_over_the_host's_own_atom_eV": {"count": 2, "mean": {"r²SCAN": -0.76, "PBEsol": -0.78, "RPBE": -0.73}, "r²SCAN's_range": [-1.88, 0.35], "r²SCAN's_standard_error": 1.11, "methods'_agreement_beyond_0.05_eV": {"on_each_member's_sign": {"agree": 2, "disagree": 0}, "on_each_pair's_order": {"agree": 1, "disagree": 0}}}}}, "hops": [{"hop": 1, "cell": 1, "between_sites_of": "W", "no_binding": "The guest's places with and without the vacancy are 1.0 Å apart, so the difference between two sites might count as binding.", "doubts": ["Some of these results are doubtful; see the notes after them."], "barrier_eV": {"r²SCAN": 0.16, "PBEsol": -0.11, "RPBE": 0.06}, "end_over_start_eV": {"r²SCAN": 0.12, "PBEsol": -0.16, "RPBE": 0.04}, "substitution_energy_eV": {"r²SCAN": -1.84, "PBEsol": -1.69, "RPBE": -1.62}, "barrier_of_the_host's_own_atom_eV": {"r²SCAN": 0.62, "PBEsol": 0.72, "RPBE": 0.6}, "vacancy's_formation_energy_with_no_guest_eV": {"r²SCAN": 0.87, "PBEsol": 1.11, "RPBE": 0.58}, "log10_of_the_hop's_rate_per_s": {"100 °C": {"r²SCAN": 10.7, "PBEsol": 12.9, "RPBE": 12.1, "spread": 2.2}, "400 °C": {"r²SCAN": 12.0, "PBEsol": 13.1, "RPBE": 12.7, "spread": 1.1}}, "in_r²SCAN": {"with_no_vacancy": {"distance_from_the_site_Å": 0.1, "neighbours": {"N": {"count": 4, "shortest_Å": 2.15, "mean_Å": 2.24}, "Si": {"count": 3, "shortest_Å": 2.64, "mean_Å": 2.89}, "W": {"count": 7, "shortest_Å": 2.66, "mean_Å": 3.15}}, "charge_e": 1.78, "volume_Å³": 12.2, "moment_μB": 0.0}, "at_the_start": {"neighbours": {"N": {"count": 5, "shortest_Å": 2.1, "mean_Å": 2.36}, "Si": {"count": 1, "shortest_Å": 3.14, "mean_Å": 3.14}, "W": {"count": 6, "shortest_Å": 2.83, "mean_Å": 3.07}}, "charge_e": 2.04, "volume_Å³": 12.9, "moment_μB": 0.0}, "at_the_top": {"neighbours": {"N": {"count": 4, "shortest_Å": 2.07, "mean_Å": 2.36}, "W": {"count": 10, "shortest_Å": 2.82, "mean_Å": 3.31}}, "charge_e": 1.93, "volume_Å³": 14.1, "moment_μB": 0.0}, "moving_most_across_the_top": "the guest", "at_the_end": {"neighbours": {"N": {"count": 4, "shortest_Å": 2.08, "mean_Å": 2.27}, "W": {"count": 9, "shortest_Å": 2.78, "mean_Å": 3.25}}, "charge_e": 1.98, "volume_Å³": 13.7, "moment_μB": 0.0}, "jump_Å": 1.24, "neighbours_left_behind": 4, "other_atoms_that_moved_over_1_Å": [], "band": [[0.0, 0.0], [0.0, 0.02], [0.1, 0.07], [0.3, 0.15], [0.5, 0.23], [0.8], [0.9], [1.1], [1.2, 0.25]], "moved_with_spin": false, "rise_in_the_cell's_pressure_from_start_to_top_GPa": -0.57, "estimated_change_at_a_relaxed_volume_eV": {"barrier": 0.01}}, "notes_on_the_results": {"doubts": ["The end lies under 0.05 eV below the top, on the band or in the single points, so the guest may fall straight back."]}}, {"hop": 2, "cell": 2, "between_sites_of": "W", "barrier_eV": {"r²SCAN": 0.84, "PBEsol": 0.7, "RPBE": 0.83}, "substitution_energy_eV": {"r²SCAN": -0.7, "PBEsol": -0.62, "RPBE": -0.56}, "binding_to_the_vacancy_eV": {"r²SCAN": 0.55, "PBEsol": 0.53, "RPBE": 0.51}, "activation_over_the_host's_own_atom_eV": {"r²SCAN": -1.88, "RPBE": -1.78}, "barrier_of_the_host's_own_atom_eV": {"r²SCAN": 2.16, "PBEsol": 1.92, "RPBE": 2.09}, "vacancy's_formation_energy_with_no_guest_eV": {"r²SCAN": 1.07, "PBEsol": 1.34, "RPBE": 0.92}, "log10_of_the_hop's_rate_per_s": {"100 °C": {"r²SCAN": 1.6, "PBEsol": 3.5, "RPBE": 1.7, "spread": 1.9}, "400 °C": {"r²SCAN": 6.9, "PBEsol": 7.9, "RPBE": 6.9, "spread": 1.0}}, "in_r²SCAN": {"with_no_vacancy": {"distance_from_the_site_Å": 0.0, "neighbours": {"N": {"count": 1, "shortest_Å": 2.03, "mean_Å": 2.03}, "Si": {"count": 4, "shortest_Å": 2.62, "mean_Å": 2.73}, "W": {"count": 9, "shortest_Å": 2.79, "mean_Å": 3.09}}, "charge_e": 1.51, "volume_Å³": 12.4, "moment_μB": 0.0}, "at_the_start": {"neighbours": {"N": {"count": 1, "shortest_Å": 2.05, "mean_Å": 2.05}, "Si": {"count": 5, "shortest_Å": 2.66, "mean_Å": 2.86}, "W": {"count": 8, "shortest_Å": 2.83, "mean_Å": 3.11}}, "charge_e": 1.58, "volume_Å³": 13.3, "moment_μB": 0.0, "atoms_near": "N 1.93 0.65 -0.27; Si -2.28 0.77 1.12; Si -0.53 -1.42 -2.23; Si -0.90 -2.61 0.35; W -0.13 0.93 2.67; W 1.19 -1.80 1.89; W -2.63 -0.92 -0.80; Si -0.91 2.66 0.78; W 1.47 2.63 0.09; W -2.23 2.00 -1.27; Si 2.71 0.37 -1.77; W 2.72 0.59 1.77; W 1.34 -2.79 -1.19; W -2.12 -1.32 2.36; N 2.62 -1.41 -1.86"}, "at_the_top": {"neighbours": {"N": {"count": 2, "shortest_Å": 2.09, "mean_Å": 2.32}, "Si": {"count": 5, "shortest_Å": 2.65, "mean_Å": 2.9}, "W": {"count": 8, "shortest_Å": 2.79, "mean_Å": 3.3}}, "charge_e": 1.76, "volume_Å³": 13.6, "moment_μB": 0.0}, "moving_most_across_the_top": "the guest", "jump_Å": 2.64, "neighbours_left_behind": 7, "other_atoms_that_moved_over_1_Å": ["Si 2.4"], "band": [[0.0, 0.0], [0.2, 0.18], [1.2, 0.91], [2.0, 0.6], [2.5, -0.08], [2.5, -0.58], [2.5, -1.14], [2.7, -1.56], [2.6, -1.36]], "band's_warnings": ["neb_end_point"], "moved_with_spin": false, "rise_in_the_cell's_pressure_from_start_to_top_GPa": -0.99, "estimated_change_at_a_relaxed_volume_eV": {"barrier": -0.02}}, "notes_on_the_results": {"doubts": ["At the end, a host atom lies over 1 Å from its place in the hop of the host's own atom."]}}, {"hop": 3, "cell": 2, "between_sites_of": "W", "no_binding": "Beside the vacancy the guest led to an arrangement that is lower for the host's own atom too, and that gain would count as binding.", "doubts": ["Some of these results are doubtful; see the notes after them."], "barrier_eV": {"r²SCAN": 0.82, "PBEsol": 0.84, "RPBE": 0.61}, "end_over_start_eV": {"r²SCAN": 0.82, "PBEsol": 0.84, "RPBE": 0.61}, "substitution_energy_eV": {"r²SCAN": -2.67, "PBEsol": -2.38, "RPBE": -2.38}, "barrier_of_the_host's_own_atom_eV": {"r²SCAN": 0.49, "PBEsol": 0.6, "RPBE": 0.44}, "log10_of_the_hop's_rate_per_s": {"100 °C": {"r²SCAN": 1.9, "PBEsol": 1.5, "RPBE": 4.6, "spread": 3.1}, "400 °C": {"r²SCAN": 7.0, "PBEsol": 6.8, "RPBE": 8.6, "spread": 1.8}}, "in_r²SCAN": {"with_no_vacancy": {"distance_from_the_site_Å": 0.3, "neighbours": {"N": {"count": 4, "shortest_Å": 2.05, "mean_Å": 2.09}, "W": {"count": 10, "shortest_Å": 2.84, "mean_Å": 3.22}}, "charge_e": 2.09, "volume_Å³": 11.6, "moment_μB": 0.0}, "at_the_start": {"neighbours": {"N": {"count": 4, "shortest_Å": 2.02, "mean_Å": 2.13}, "Si": {"count": 1, "shortest_Å": 3.19, "mean_Å": 3.19}, "W": {"count": 8, "shortest_Å": 2.99, "mean_Å": 3.25}}, "charge_e": 2.12, "volume_Å³": 12.6, "moment_μB": 0.0}, "at_the_top": {"neighbours": {"N": {"count": 2, "shortest_Å": 2.06, "mean_Å": 2.14}, "Si": {"count": 2, "shortest_Å": 2.79, "mean_Å": 2.86}, "W": {"count": 8, "shortest_Å": 2.9, "mean_Å": 3.18}}, "charge_e": 1.74, "volume_Å³": 14.3, "moment_μB": 0.0}, "moving_most_across_the_top": "Si, 2.8 Å from the guest", "at_the_end": {"neighbours": {"N": {"count": 2, "shortest_Å": 2.06, "mean_Å": 2.14}, "Si": {"count": 2, "shortest_Å": 2.79, "mean_Å": 2.86}, "W": {"count": 8, "shortest_Å": 2.9, "mean_Å": 3.18}}, "charge_e": 1.74, "volume_Å³": 14.3, "moment_μB": 0.0}, "jump_Å": 2.16, "neighbours_left_behind": 7, "other_atoms_that_moved_over_1_Å": ["Si 1.5"], "band": [[0.0, 0.0], [0.3, 0.05], [0.8, 0.17], [1.2, 0.24], [1.3, 0.25], [1.6, 0.35], [1.9, 0.47], [2.0, 0.61], [2.1, 0.65], [2.1, 0.75], [2.2, 0.81]], "band's_warnings": ["barrier_unreliable"], "moved_with_spin": false, "rise_in_the_cell's_pressure_from_start_to_top_GPa": 0.25, "estimated_change_at_a_relaxed_volume_eV": {"barrier": 0.0}}, "notes_on_the_results": {"doubts": ["The end lies under 0.05 eV below the top, on the band or in the single points, so the guest may fall straight back.", "At the start, a host atom lies over 1 Å from its place in the hop of the host's own atom."]}}, {"hop": 4, "cell": 3, "between_sites_of": "W", "barrier_eV": {"r²SCAN": 1.84, "PBEsol": 1.9, "RPBE": 1.66}, "end_over_start_eV": {"PBEsol": 0.29, "RPBE": 0.23}, "substitution_energy_eV": {"r²SCAN": -1.72, "PBEsol": -1.53, "RPBE": -1.5}, "binding_to_the_vacancy_eV": {"r²SCAN": -0.09, "PBEsol": -0.11, "RPBE": -0.09}, "activation_over_the_host's_own_atom_eV": {"r²SCAN": 0.35, "PBEsol": 0.2, "RPBE": 0.31}, "barrier_of_the_host's_own_atom_eV": {"r²SCAN": 1.58, "PBEsol": 1.82, "RPBE": 1.44}, "vacancy's_formation_energy_with_no_guest_eV": {"PBEsol": 1.72, "RPBE": 1.43}, "log10_of_the_hop's_rate_per_s": {"100 °C": {"r²SCAN": -12.0, "PBEsol": -12.8, "RPBE": -9.5, "spread": 3.3}, "400 °C": {"r²SCAN": -0.6, "PBEsol": -1.1, "RPBE": 0.7, "spread": 1.8}}, "in_r²SCAN": {"with_no_vacancy": {"distance_from_the_site_Å": 0.3, "neighbours": {"N": {"count": 2, "shortest_Å": 2.07, "mean_Å": 2.17}, "Si": {"count": 3, "shortest_Å": 2.65, "mean_Å": 2.72}, "W": {"count": 9, "shortest_Å": 2.86, "mean_Å": 3.1}}, "charge_e": 1.68, "volume_Å³": 12.1, "moment_μB": 0.0}, "at_the_start": {"neighbours": {"N": {"count": 2, "shortest_Å": 2.09, "mean_Å": 2.18}, "Si": {"count": 3, "shortest_Å": 2.61, "mean_Å": 2.7}, "W": {"count": 8, "shortest_Å": 2.88, "mean_Å": 3.13}}, "charge_e": 1.65, "volume_Å³": 12.8, "moment_μB": 0.0, "atoms_near": "N -0.19 -0.09 -2.08; N 1.49 -1.62 0.60; Si -1.35 0.71 2.11; Si -2.52 0.84 -0.64; Si 1.44 2.32 -0.45; W 2.73 0.10 0.91; W -0.26 -2.86 0.39; W -2.48 -1.31 0.75; W 1.72 0.57 -2.31; W 0.65 -1.08 2.71; W -0.25 -1.98 -2.61; W -1.93 2.79 0.85; N -2.27 1.48 -2.31"}, "at_the_top": {"neighbours": {"N": {"count": 1, "shortest_Å": 2.84, "mean_Å": 2.84}, "Si": {"count": 2, "shortest_Å": 2.51, "mean_Å": 2.66}, "W": {"count": 7, "shortest_Å": 2.72, "mean_Å": 3.03}}, "charge_e": 1.36, "volume_Å³": 15.3, "moment_μB": 0.0, "atoms_near": "Si -2.17 -0.97 0.80; W 2.13 -1.64 -0.37; W 2.28 1.53 0.33; Si 0.69 1.14 -2.47; W -0.05 2.82 -0.17; N 0.55 -1.00 2.60; W -2.64 1.29 -0.35; W 0.06 -2.68 1.39; W 2.39 -0.57 2.04; N 0.91 -3.26 -0.65; N -1.57 2.73 -1.50; Si -3.02 -0.69 -1.77"}, "moving_most_across_the_top": "the guest", "at_the_end": {"neighbours": {"N": {"count": 1, "shortest_Å": 2.15, "mean_Å": 2.15}, "Si": {"count": 3, "shortest_Å": 2.51, "mean_Å": 2.86}, "W": {"count": 9, "shortest_Å": 2.8, "mean_Å": 3.0}}, "charge_e": 1.52, "volume_Å³": 12.9, "moment_μB": 0.0}, "jump_Å": 3.11, "neighbours_left_behind": 8, "other_atoms_that_moved_over_1_Å": [], "band": [[0.0, 0.0], [0.1, 0.07], [0.4, 0.2], [0.8, 0.5], [1.3, 1.08], [1.7, 1.53], [2.1, 1.77], [2.5, 1.31], [2.8, 0.75], [3.0, 0.39], [3.1, 0.27]], "moved_with_spin": false, "rise_in_the_cell's_pressure_from_start_to_top_GPa": 0.84, "estimated_change_at_a_relaxed_volume_eV": {"barrier": -0.02}}}], "run_times": ["r²SCAN relaxations and elastic bands in our DFT code, for a hop into a vacancy, 4 runs (109 atoms): 31 to 70 s each on one H200.", "searches for lower electronic states, and single points in r²SCAN, PBEsol and RPBE, in our DFT code, 4 runs (109 atoms): 2,200 to 2,543 s each on 16 vCPUs (AMD EPYC).", "a search for paths on the learned potential PET-MAD-S 1.6, 4 runs (109 atoms): 387 to 632 s each on 4 vCPUs (AMD EPYC, Intel Xeon).", "r²SCAN relaxations and elastic bands in our DFT code, for a hop into a vacancy, 4 runs (109 atoms): 43 to 76 s each on one H100.", "searches for lower electronic states, and single points in r²SCAN, PBEsol and RPBE, in our DFT code, 8 runs (109 to 110 atoms): 35 to 115 s each on one H100.", "r²SCAN relaxations in our DFT code, of a guest on the host's site, 4 runs (110 atoms): 137 to 208 s each on 8 vCPUs (AMD EPYC 9755).", "r²SCAN relaxation of an element's crystal in our DFT code, 2 runs (1 to 2 atoms): 9 to 15 s each on 8 vCPUs (AMD EPYC).", "PBEsol relaxation of an element's crystal in our DFT code, 2 runs (1 to 2 atoms): 7 to 10 s each on 8 vCPUs (AMD EPYC).", "RPBE relaxation of an element's crystal in our DFT code, 2 runs (1 to 2 atoms): 8 to 11 s each on 8 vCPUs (AMD EPYC).", "searches for lower electronic states, and single points in r²SCAN, PBEsol and RPBE, in our DFT code, 3 runs (110 atoms): 29 to 40 s each on one H200."]}